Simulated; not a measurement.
{"formula": "RaU(PO4)2", "space_group": "C2/c", "property": "magnetic ordering temperature, exchange couplings and magnons", "method": {"name": "r²SCAN+U (U = 1 eV on uranium) fit to collinear orders' energies, with a classical Monte Carlo", "program": "The DFT code and UppASD 6.0.2", "known_error": "Our tests had too few crystals with such spins to give its error."}, "notes": ["These values belong to the calculated collinear order, which may well not be the real one, and another order would have others.", "The couplings are from the energies of collinear orders, with the relaxed crystal held. 15 runs were made, in cells of up to 48 atoms. The k-meshes have 15 to 30 points. The order's distortion, which is averaged out of the structure, is left out of these runs too. It lowers the calculated order, so the model can understate that order's stability and its ordering temperature.", "The Curie–Weiss temperature is much rougher than an ordering temperature, and can have the wrong sign where couplings compete.", "With the same couplings, quantum spins S would have mean-field and Curie–Weiss temperatures (S + 1)/S times as large as these classical ones.", "With a U the couplings and magnons may still be too strong. Classical spins order too low, which can hide that in the temperature.", "The remaining notes are on the crystal's structure and ground state.", "Nearly all the compounds of Ra from which the hull is built are copies of like elements' compounds, so a missing competing phase is likelier than usual.", "The ground state's moments on uranium are the spins alone, without the orbital moments that spin–orbit coupling brings. The real moments on uranium, and their order, may be quite different, or they may vanish.", "In our tests on UO₂, CeO₂ and CeF₃, the gap in r²SCAN+U was about 1 to 3 eV too narrow (against the measured gaps in Chen and Kaltsoyannis, J. Phys. Chem. C 126, 11426, 2022; Lukens et al., Chemical Science, 2023; and Itoh et al., Journal of Luminescence, 2009).", "With spin–orbit coupling a gap in r²SCAN+U is usually too narrow, so it needn't be nearer the real one than the gap without.", "r²SCAN+U can choose the wrong magnetic order, or give one to a crystal that really has none."], "caution": "Some of these results are doubtful; see the notes after them.", "structure": {"cell": {"a": 13.04, "b": 5.431, "c": 9.497, "beta": 102.86}, "sites": [["Ra", "4c", 0.25, 0.25, 0], ["U", "4e", 0, 0.1826, 0.25], ["P", "8f", 0.0874, 0.2606, 0.612], ["O", "8f", 0.0283, 0.1839, 0.9086], ["O", "8f", 0.1078, 0.4871, 0.1862], ["O", "8f", 0.1197, 0.2786, 0.4652], ["O", "8f", 0.1498, 0.0525, 0.7045]], "relaxed_in": "r²SCAN+U (U = 1 eV on uranium)", "starting_structure": "a guess, made by putting other elements into another crystal's structure, with its cell estimated from like compounds, by learned potentials and a fit to DFT's volumes"}, "values": {"curie_temperature_K": null}, "ground_state": {"method": "r²SCAN+U", "program": "dft", "energy_above_hull_meV_per_atom": 0, "magnetic_order": "ferromagnetic", "kind_of_order_is_decided_in_this_method": false}, "notes_on_the_results": {"notes": ["Because of the f moments of U, none of the figures below is given as a value.", "They are fitted to E = −Σ J e·e over pairs of unit vectors, so a positive J favours parallel spins. There are 6 couplings, out to 8.6 Å, which take in those of longer bonds. The fit misses the energies by 0.00 meV per spin, where those energies span 0.26 meV per spin. The spins are U 2.0 μB, by the orders' net moments. Spin–orbit coupling is left out, and the functional describes the f moments of U badly, so what follows may be far from the truth.", "The chief couplings in meV, each with the first atom's number of such neighbours: U–U +0.04 (2 at 5.15 Å), +0.09 (2 at 5.43 Å), +0.01 (2 at 5.87 Å), 0.00 (4 at 7.06 Å), 0.00 (2 at 7.20 Å), 0.00 (2 at 8.57 Å).", "All of one atom's couplings add up to: U +0.28 meV.", "In the model this order is stable against every small turn, so no spiral, canting or other order lies lower.", "In a classical Monte Carlo (UppASD) it orders at 0.61 K, against 1.1 K in mean field. In one direction its order has next to no stiffness, since its layers or chains are hardly coupled or since couplings cancel, and a lone layer or chain of such spins never quite orders. So the Monte Carlo's figure is only an estimate: the temperature at which the order spreads across the finite sample that was simulated, or across one of its layers. Whether and where the real crystal orders would depend on its anisotropy and on quantum fluctuations, which are left out. The Curie–Weiss temperature is +1.1 K for these classical spins.", "Magnons, by UppASD's linear spin-wave theory without anisotropy: their band is 0.51 meV wide, and the stiffness D of ħω = Dq² is 0.78 meV Å², the geometric mean of three principal values that run from 0.15 to 3.0. That is an exchange stiffness A of 0.00 pJ/m.", "The remaining notes are on the crystal's structure and ground state.", "The magnetic order is undecided, since the lowest states are too close to rank with confidence.", "An order of the f orbitals shifts atoms by up to 0.03 Å, which is averaged out in the structure that is given."]}, "run_times": {"this_property": ["r²SCAN+U single point, 2 runs (24 atoms, 30 k-points, spin-polarised): 3.7 to 6.0 min each on 4 vCPUs (Intel Xeon).", "r²SCAN+U single point, 13 runs (48 atoms, spin-polarised): from 1.8 min (15 k-points) to 5.2 min (24 k-points) on 16 vCPUs, summing to 38 min.", "UppASD, classical Heisenberg Monte Carlo temperature scan with the model's ground state and spin waves (2 spins and 14 couplings per cell, supercells of some thousands of spins): 17 s on 16 vCPUs (AMD EPYC).", "Together these used 11 vCPU-hours."]}}